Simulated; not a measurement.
{"formula": "Sr2In2O5", "space_group": "C2/m", "property": "point defect", "of": {"defect": "Sn on In's site"}, "method": {"name": "DD-RSH-CAM supercell at one k-point, with the atoms held where r²SCAN left them after a search in PBEsol, and corrected for its size", "program": "VASP 6.6.1, with our DFT code for the band gap and the permittivities, and pydefect 0.10.1 for the correction", "known_error": "Seventeen donors' levels were 0.19 eV from measured ones on average, but the six deeper than 0.1 eV were 0.4 off and the worst 1.7."}, "notes": ["Charges from +1 to −1 were calculated, in a supercell of 72 atoms whose images lie 10.6 Å apart. There, at one mean-value k-point, away from Γ, VASP relaxed eleven defect structures with PBEsol, and then, with r²SCAN, the best at each charge that the defect held. A relaxation stops, often at its first step in the second functional, once it is predicted to gain under 4 meV more in the first or 8 meV in the second, and that gain is counted. One that runs out of steps may have up to 50 meV left. The size correction (after Kumagai and Oba) uses a static permittivity of 10.8 to 18.6 by axis.", "Only the nearest neighbours are listed, so longer bonds may be left out.", "The remaining notes are on the crystal's structure and ground state.", "The gap of an oxide of Zn, Cd, In or tetravalent Sn in r²SCAN is often half the real one."], "caution": "Some of these results are doubtful; see the notes after them.", "values": {"host_band_gap_eV": 4.17, "stable_charges": [1, 0], "transition_levels": [{"charges": "+1/0", "above_valence_band_eV": 4.15, "below_conduction_band_eV": 0.02, "kind": "shallow donor"}]}, "structure": {"cell": {"a": 11.621, "b": 4.124, "c": 6.694, "beta": 123.84}, "sites": [["Sr", "4i", 0.3756, 0, 0.7252], ["In", "4i", 0.1117, 0, 0.8079], ["O", "2a", 0, 0, 0], ["O", "4i", 0.122, 0, 0.4998], ["O", "4i", 0.3497, 0, 0.0836]], "relaxed_in": "r²SCAN", "starting_structure": "a calculated one from the Alexandria database"}, "ground_state": {"method": "r²SCAN", "program": "our DFT code", "energy_above_hull_meV_per_atom": 87, "magnetic_order": "none"}, "notes_on_the_results": {"notes": ["VASP then ran DD-RSH-CAM on three of the defect's structures and on the perfect cell, with the atoms held. Those are the states that were stable in r²SCAN or might become so, and the hybrid hasn't tested any other charge. The valence-band top is the perfect cell's highest level, moved by r²SCAN's step from its k-point to the true top, and the gap of 4.2 eV is DD-RSH-CAM's by our DFT code. DD-RSH-CAM's share of exact exchange falls from 100% at short range to 25% at long range, which is the inverse of the crystal's electronic permittivity, and is half way between at 0.3 Å.", "As the Fermi level rises through the gap, the defect's charge goes from +1 to 0. (+1/0) is shallow: no deeper state of its electron was found, and a hydrogen-like model with a calculated band mass of 0.3 free-electron masses binds it by roughly 0.022 eV. No negative state was found to be stable in the gap (though the crossing (+1/−1) lies only 0.23 eV inside the conduction band).", "Counting from the valence-band top, the study from r²SCAN's energies, in HSE06's gap of 3.0 eV, has (+1/0) shallow, about 0.022 eV from the conduction-band bottom by a hydrogen-like model.", "At a charge of +1, it has 6 O at 2.05 to 2.22 Å, where In had 6 O at 2.13 to 2.32 Å.", "In DD-RSH-CAM some of the charge is in a band at a charge of 0, so that state is left out.", "At a charge of −1 the extra electrons spread widely from each of the search's usual starting structures that settled in PBEsol, whose conduction band lies too low. So four distorted starting structures were relaxed again at a k-point where that band lies 0.81 eV higher. The lowest structure that kept those electrons localised was relaxed in r²SCAN at the usual k-point, and kept them there too.", "These further numbers aren't settled. A state at a charge of 0 isn't counted, since some of the charge is in a band. If it is counted, then by DD-RSH-CAM's own states, at +1, 0 and −1, (+1/0) lies 0.15 eV inside the conduction band. The energy of so spread an electron depends on the cell. At its one k-point, the perfect crystal's lowest empty level lies 0.78 eV above the conduction-band bottom, and the electron gains up to 0.43 eV by exchange with itself.", "A shallow level's depth isn't the hybrid's own, since the model takes its mass and permittivity from the study in r²SCAN. In our tests on nine oxides of Zn, Cd or main-group metals, DD-RSH-CAM's gap was always wider than the measured one, by 0.7 eV on average. So this gap may be too wide, and levels may lie nearer one edge or both than is given.", "The remaining notes are on the crystal's structure and ground state.", "Another structure of this formula, a measured one (COD 2002271) in space group Ima2, lies 41 meV per atom below the crystal."]}, "run_times": {"this_property": ["Our DFT code, r²SCAN DFPT permittivity and Born charges with their ground state (9 atoms, 120 k-points, further k-points of its own for the field's response): 19 s on 16 vCPUs (AMD EPYC).", "Our DFT code, RPA@r²SCAN dielectric matrix at one q-point with its ground state (9 atoms, 4 k-points, 1,196 empty bands, 150 eV screening cutoff): 9 s on 16 vCPUs (AMD EPYC).", "Our DFT code, DD-RSH-CAM single point (9 atoms, 72 k-points): 21 s on 16 vCPUs (AMD EPYC).", "Our DFT code, DD-RSH-CAM's screened stand-in single point with band energies (9 atoms, 72 k-points, bands at 3 k-points): 42 s on 16 vCPUs (AMD EPYC).", "Our DFT code, r²SCAN single point (9 atoms, 72 k-points): 4 s on 4 vCPUs (AMD EPYC).", "Our DFT code, HSE06 single point with band energies (9 atoms, 72 k-points, bands at 3 k-points): 80 s on 16 vCPUs (Intel Xeon).", "Our DFT code, r²SCAN single point with band energies (9 atoms, 135 k-points, bands at 4 k-points): 4 s on 4 vCPUs (AMD EPYC).", "Our DFT code, r²SCAN DFPT Γ-point phonons, permittivity and Born charges with their ground state (9 atoms, 120 k-points, further k-points of its own for the field's response): 32 s on 16 vCPUs (AMD EPYC).", "pydefect, finite-size charge corrections, 16 runs: 2 to 3 s each on 4 vCPUs (AMD EPYC), summing to 36 s.", "Its runs, timed or not, include those on the perfect crystal, and the semilocal search for the defect's structures."]}}